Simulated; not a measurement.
{"material": "amorphous Zr₀.₈Ta₀.₂O₂.₁ on monolayer WSe₂", "family": "amorphous insulators on monolayer channels", "design": {"channel": "WSe2", "host": "Zr", "guest": "Ta", "share": 0.2, "nitrogen": 0}, "what": "one cell of amorphous Zr₀.₈Ta₀.₂O₂.₁", "formula": "Ta6Zr24O63", "method": "Quenched from the melt with the learned potential PET-MAD, which also gave the vibrations, and relaxed with its cell in r²SCAN (our DFT code). The gap with vibrations is from one snapshot, so its difference from the gap at rest is noisy. A gap is at Γ. It passes over one filled level for every 20 anions, and up to as many empty ones that are spread over fewer than ten atoms. The optical permittivity is from r²SCAN in VASP.", "check_against_measurements": {"summary": "This method failed its check, against 20 barriers for holes by photoemission on MoS₂ and WS₂ of one or more layers. A change of insulator was 1.31 eV off (root mean square), where 0.5 was allowed and predicting no change gives 1.28. The values were 1.0 eV off, and the worst, one each of TiO₂ and ZnO, 2.5 eV. Three changes of channel on silica were 0.95 eV off, against 0.57. Six conduction edges by internal photoemission were from 0.4 eV too low to 1.4 eV too high. These figures are from before hydrogen was tethered to the anions in the melt. The channel's gap, which the barrier for electrons subtracts, is unchecked, as are the density, the permittivity and the bonds.", "properties": {}}, "caveats": ["By our own rule, a cell is partly crystallised if its cations' strongest Bragg peak is over half a perfect crystal's. Glassy ones have 0.15 to 0.4 of it, and some lie between.", "The hybrid's gaps of these glasses can miss those of real films by about 2 eV either way. Silica's is 9.9 eV against a measured 8.9 (Afanas'ev and Stesmans, 2000)."], "quench_ps": 13.8, "partly_crystallised": false, "density_g_cm3": 5.73, "optical_permittivity_zz": 4.438, "gap_ev": {"r2scan": 4.22, "hse06": 5.304, "dielectric_dependent_pbe0": 5.839, "dielectric_dependent_pbe0_with_vibrations": 5.473}, "cations": {"Ta": {"anions_around": 6.0, "median_bond_angstrom": 1.957}, "Zr": {"anions_around": 6.542, "median_bond_angstrom": 2.132}}, "largest_force_left_ev_angstrom": 0.037, "structure_from_learned_potential": {"lattice_angstrom": [[10.75, 0.0, 0.0], [0.0, 10.75, 0.0], [0.0, 0.0, 10.75]], "sites_fractional": [["Zr", 0.9744, 0.5803, 0.2116], ["Zr", 0.1865, 0.3245, 0.5692], ["O", 0.0165, 0.4037, 0.2851], ["Ta", 0.9114, 0.8406, 0.4381], ["O", 0.4529, 0.6434, 0.1163], ["O", 0.8053, 0.9936, 0.5298], ["O", 0.3957, 0.3958, 0.2498], ["Zr", 0.9728, 0.6643, 0.9195], ["O", 0.5864, 0.9702, 0.4201], ["O", 0.008, 0.5043, 0.7941], ["O", 0.2692, 0.9622, 0.5242], ["O", 0.0432, 0.9502, 0.4989], ["Zr", 0.6216, 0.8809, 0.5769], ["O", 0.56, 0.6923, 0.6031], ["O", 0.5554, 0.2256, 0.2645], ["O", 0.6108, 0.2178, 0.5097], ["O", 0.201, 0.588, 0.9483], ["O", 0.791, 0.2773, 0.3089], ["O", 0.2656, 0.8253, 0.029], ["O", 0.8414, 0.5361, 0.3726], ["Ta", 0.2102, 0.066, 0.3901], ["O", 0.3789, 0.1596, 0.819], ["Zr", 0.9183, 0.5697, 0.6502], ["O", 0.72, 0.8873, 0.7358], ["Zr", 0.3605, 0.5847, 0.2796], ["O", 0.0911, 0.1874, 0.4429], ["Zr", 0.1292, 0.8431, 0.6515], ["O", 0.4097, 0.5719, 0.8215], ["O", 0.1533, 0.1583, 0.6738], ["O", 0.9151, 0.0134, 0.0122], ["Ta", 0.2619, 0.4398, 0.8879], ["Zr", 0.5748, 0.4243, 0.9038], ["Zr", 0.6622, 0.585, 0.4755], ["Zr", 0.7091, 0.284, 0.6771], ["O", 0.9504, 0.5065, 0.0338], ["O", 0.3659, 0.6545, 0.4473], ["Zr", 0.8397, 0.0218, 0.8459], ["O", 0.8513, 0.2287, 0.5258], ["O", 0.1806, 0.6103, 0.2307], ["Zr", 0.3014, 0.7369, 0.8591], ["Zr", 0.9767, 0.1073, 0.6037], ["Zr", 0.4572, 0.3011, 0.4199], ["O", 0.8214, 0.6577, 0.7776], ["O", 0.5763, 0.2308, 0.9977], ["O", 0.8531, 0.934, 0.3024], ["Zr", 0.1647, 0.801, 0.1917], ["O", 0.0212, 0.4178, 0.5482], ["O", 0.7131, 0.0701, 0.1878], ["O", 0.7582, 0.385, 0.8442], ["O", 0.7617, 0.7536, 0.4895], ["O", 0.5825, 0.598, 0.3082], ["Zr", 0.5303, 0.0601, 0.8828], ["Zr", 0.7143, 0.0994, 0.3906], ["O", 0.0987, 0.7597, 0.821], ["O", 0.9057, 0.1981, 0.7669], ["O", 0.3919, 0.3768, 0.9911], ["O", 0.548, 0.3609, 0.7353], ["O", 0.6787, 0.1315, 0.7837], ["O", 0.2716, 0.7086, 0.6679], ["Ta", 0.6367, 0.6122, 0.1377], ["O", 0.0067, 0.7446, 0.3278], ["Zr", 0.7217, 0.251, 0.1321], ["Zr", 0.4411, 0.8569, 0.1044], ["O", 0.4359, 0.0464, 0.065], ["O", 0.2572, 0.9318, 0.7698], ["O", 0.1363, 0.3275, 0.9236], ["O", 0.3206, 0.1573, 0.2894], ["O", 0.8785, 0.2562, 0.0459], ["O", 0.8362, 0.7987, 0.9555], ["O", 0.2611, 0.4266, 0.7083], ["O", 0.34, 0.1933, 0.5328], ["O", 0.628, 0.8026, 0.1057], ["Zr", 0.6712, 0.7737, 0.8764], ["Ta", 0.3254, 0.0688, 0.6811], ["Ta", 0.9029, 0.3755, 0.4099], ["O", 0.4897, 0.9914, 0.6818], ["O", 0.3453, 0.8105, 0.2553], ["O", 0.6525, 0.4352, 0.1074], ["O", 0.7751, 0.4595, 0.5798], ["O", 0.8003, 0.6653, 0.1749], ["O", 0.6338, 0.6021, 0.9469], ["O", 0.6824, 0.9693, 0.9577], ["Zr", 0.4224, 0.2352, 0.1354], ["Zr", 0.8021, 0.9124, 0.1168], ["O", 0.0213, 0.7369, 0.0892], ["Zr", 0.9436, 0.3506, 0.9075], ["O", 0.9788, 0.962, 0.7279], ["Zr", 0.387, 0.5663, 0.6046], ["O", 0.3011, 0.4251, 0.4704], ["O", 0.5282, 0.4573, 0.5061], ["O", 0.4773, 0.8395, 0.8988], ["O", 0.9986, 0.7224, 0.5739], ["O", 0.139, 0.9749, 0.265]]}, "structure_after_r2scan": {"lattice_angstrom": [[10.815, 0.168, 0.28], [0.168, 10.582, -0.163], [0.28, -0.163, 10.858]], "sites_fractional": [["Zr", 0.9726, 0.5776, 0.2305], ["Zr", 0.1907, 0.3332, 0.5544], ["O", 0.0332, 0.4049, 0.3022], ["Ta", 0.8969, 0.8371, 0.4551], ["O", 0.4464, 0.6702, 0.155], ["O", 0.7676, 0.9721, 0.5243], ["O", 0.4114, 0.3873, 0.2383], ["Zr", 0.0085, 0.6695, 0.9452], ["O", 0.5718, 0.9511, 0.3936], ["O", 0.9839, 0.5327, 0.8071], ["O", 0.2475, 0.9728, 0.5314], ["O", 0.0168, 0.9475, 0.518], ["Zr", 0.6044, 0.8708, 0.559], ["O", 0.535, 0.6895, 0.572], ["O", 0.5716, 0.215, 0.2571], ["O", 0.6147, 0.2061, 0.4956], ["O", 0.2058, 0.5989, 0.9431], ["O", 0.815, 0.2543, 0.3126], ["O", 0.2632, 0.8259, 0.0456], ["O", 0.8338, 0.5161, 0.3624], ["Ta", 0.2301, 0.0483, 0.3722], ["O", 0.3975, 0.1505, 0.8228], ["Zr", 0.8896, 0.5698, 0.6615], ["O", 0.6494, 0.8806, 0.7383], ["Zr", 0.3485, 0.5664, 0.2841], ["O", 0.1102, 0.1846, 0.4517], ["Zr", 0.1153, 0.8486, 0.6595], ["O", 0.3995, 0.5938, 0.8022], ["O", 0.1659, 0.1857, 0.6825], ["O", 0.9395, 0.9754, 0.0173], ["Ta", 0.2872, 0.4521, 0.8722], ["Zr", 0.6091, 0.4116, 0.9129], ["Zr", 0.6576, 0.568, 0.4701], ["Zr", 0.6889, 0.2786, 0.6501], ["O", 0.9693, 0.5043, 0.0534], ["O", 0.3401, 0.6661, 0.4359], ["Zr", 0.8656, 0.0641, 0.8835], ["O", 0.8644, 0.2187, 0.5392], ["O", 0.1823, 0.6189, 0.2237], ["Zr", 0.2986, 0.7581, 0.8565], ["Zr", 0.999, 0.1235, 0.6179], ["Zr", 0.4605, 0.291, 0.4083], ["O", 0.7385, 0.6404, 0.7397], ["O", 0.6011, 0.238, 0.0068], ["O", 0.8411, 0.91, 0.3066], ["Zr", 0.1549, 0.814, 0.206], ["O", 0.0162, 0.4205, 0.5576], ["O", 0.7367, 0.0577, 0.1734], ["O", 0.7772, 0.393, 0.8309], ["O", 0.7584, 0.7302, 0.4959], ["O", 0.5774, 0.5753, 0.3104], ["Zr", 0.5565, 0.0335, 0.8455], ["Zr", 0.7061, 0.0665, 0.3667], ["O", 0.0999, 0.7858, 0.8383], ["O", 0.9448, 0.2158, 0.7814], ["O", 0.4016, 0.3819, 0.9821], ["O", 0.5509, 0.3623, 0.7494], ["O", 0.6987, 0.1347, 0.7704], ["O", 0.2554, 0.7164, 0.6668], ["Ta", 0.6347, 0.6181, 0.1473], ["O", 0.0079, 0.7337, 0.3506], ["Zr", 0.737, 0.2486, 0.1436], ["Zr", 0.4366, 0.8688, 0.1084], ["O", 0.4514, 0.0493, 0.0553], ["O", 0.2557, 0.9421, 0.7678], ["O", 0.1486, 0.3541, 0.9017], ["O", 0.333, 0.1626, 0.2871], ["O", 0.8736, 0.2282, 0.0122], ["O", 0.8365, 0.7466, 0.9488], ["O", 0.2719, 0.4328, 0.6924], ["O", 0.3525, 0.1996, 0.5343], ["O", 0.6267, 0.8057, 0.0996], ["Zr", 0.6686, 0.76, 0.8758], ["Ta", 0.323, 0.0825, 0.6851], ["Ta", 0.9092, 0.3616, 0.4177], ["O", 0.4836, 0.0012, 0.6514], ["O", 0.3205, 0.8996, 0.2702], ["O", 0.687, 0.4406, 0.1108], ["O", 0.7738, 0.4412, 0.5646], ["O", 0.7927, 0.6727, 0.1904], ["O", 0.6053, 0.5985, 0.9651], ["O", 0.7093, 0.9627, 0.9427], ["Zr", 0.4389, 0.233, 0.1179], ["Zr", 0.8154, 0.8796, 0.113], ["O", 0.0044, 0.7556, 0.1167], ["Zr", 0.9561, 0.3635, 0.9056], ["O", 0.976, 0.9799, 0.7439], ["Zr", 0.3761, 0.5793, 0.5914], ["O", 0.302, 0.4315, 0.4472], ["O", 0.5236, 0.4438, 0.5123], ["O", 0.4717, 0.8418, 0.9065], ["O", 0.976, 0.7263, 0.6026], ["O", 0.1021, 0.9874, 0.2819]]}, "run_times": ["r²SCAN and HSE06 on the channel in our DFT code, 2 runs (3 to 12 atoms): 24 to 45 s each on 16 vCPUs (AMD EPYC, Intel Xeon).", "melt, quench and vibrations of the glass with PET-MAD, 6 runs (93 atoms): 1,764 to 1,951 s each on 4 vCPUs (AMD EPYC).", "r²SCAN relaxation of the glass in our DFT code, 6 runs (93 atoms): 109 to 373 s each on 16 vCPUs (AMD EPYC, Intel Xeon).", "levels of the glass in our DFT code, once with HSE06 and twice with dielectric-dependent PBE0, 6 runs (93 atoms): 173 to 375 s each on 16 vCPUs (AMD EPYC).", "melt and quench of the film with PET-MAD, 16 runs (136 atoms): 1,748 to 2,314 s each on 4 vCPUs (AMD EPYC).", "relaxation of the sheet on the film with PET-MAD and D3, 16 runs (172 atoms): 433 to 1,012 s each on 4 vCPUs (AMD EPYC).", "r²SCAN+rVV10 relaxation of the stack in our DFT code, 16 runs (172 atoms): 80 to 228 s each on 16 vCPUs (AMD EPYC, Intel Xeon)."]}